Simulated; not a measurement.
{"formula": "Rb2BiInTe4", "space_group": "I-42m", "property": "Bader charges", "method": {"name": "r²SCAN+rVV10, with Bader's analysis of the density", "program": "our DFT code", "known_error": "In our tests on over 100 crystals, our DFT code's and VASP's mean charges of an element differed by 0.01 e in the median, and by about 0.3 e at most, in perchlorates, where our DFT code's match a calculation with all the electrons."}, "notes": ["A Bader charge is not an oxidation state: in a salt it's usually smaller, and in an alloy it also counts how the atoms share the space.", "Our own script averages the atoms' charges, and gives any maximum of the density on a bond between two like atoms of a non-metal or metalloid to those atoms.", "The values leave out spin–orbit coupling.", "The remaining notes are on the crystal's structure and ground state.", "Without spin–orbit coupling, the gap in r²SCAN+rVV10 of a compound of Pb, Bi or Po can be far wider than the real one, as it is in PbTe and Bi₂Te₃.", "With spin–orbit coupling a gap in r²SCAN+rVV10 is usually too narrow, so it needn't be nearer the real one than the gap without."], "values": {"mean_charges_e": {"Rb": 0.78, "Bi": 0.74, "In": 0.8, "Te": -0.78}, "mean_basin_volumes_Å3": {"Rb": 27.8, "Bi": 31.1, "In": 23.4, "Te": 46.9}}, "structure": {"cell": {"a": 8.82, "c": 7.652}, "sites": [["Rb", "4c", 0, 0.5, 0], ["Bi", "2a", 0, 0, 0], ["In", "2b", 0, 0, 0.5], ["Te", "8i", 0.1787, 0.1787, 0.2698]], "relaxed_in": "r²SCAN+rVV10", "starting_structure": "a calculated one from the Alexandria database"}, "ground_state": {"method": "r²SCAN+rVV10", "program": "our DFT code", "energy_above_hull_meV_per_atom": 51, "magnetic_order": "none"}, "run_times": {"this_property": ["Our DFT code, r²SCAN+rVV10 single point with Bader charges (8 atoms, 5×5×5 k-mesh): 30 s on 4 vCPUs (Intel Xeon)."]}}